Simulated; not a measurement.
{"title": "First ligand exchange, on α-cristobalite SiO₂(101) with 4.9 single silanols per nm²: SiH₂I₂ binds at O–H and loses H as H₂", "sort": "first ligand exchange", "process": "Steps of this sort occur in a precursor's half-cycle of atomic layer deposition. These molecules and this surface are one of many combinations that were calculated for comparison, and need not be a working process.", "equation": "O–H* + SiH₂I₂ → O–SiHI₂* + H₂", "notation": "A star marks what is bound to the surface.", "surface": "α-cristobalite SiO₂(101) with 4.9 single silanols per nm²", "molecules": ["SiH₂I₂, diiodosilane", "H₂, hydrogen"], "series": [{"series": "on several surfaces: SiH₂I₂ binds at X–H and loses H as H₂", "what_changes": "the surface", "here": "α-cristobalite SiO₂(101) with 4.9 single silanols per nm²"}, {"series": "on α-cristobalite SiO₂(101) with 4.9 single silanols per nm²: a precursor of Si binds at O–H and loses H as H₂", "what_changes": "the rest of the precursor", "here": "SiH₂I₂"}, {"series": "on α-cristobalite SiO₂(101) with 4.9 single silanols per nm²: SiH₂I₂ binds at O–H and loses L as HL", "what_changes": "which ligand L reacts", "here": "H"}], "method": {"slab": "The slab was cut from the bulk crystal, with two sheets of tetrahedra. Its lowest layers are held at the bulk's places, and their cut bonds are capped with H. Its top was annealed with the learned potential PET-MAD-S 1.6, and r²SCAN+rVV10 then chose among several forms. The cell has r²SCAN+rVV10's own lattice constants. For this record DFT relaxed all but the 40 held atoms of the slab's 112 (Si₃₂H₁₆O₆₄), in a periodic cell of 12.86 by 12.86 Å at 99° (1.63 nm²) that is 27.5 Å high. Any DFT that went into making the slab beforehand, as for its lattice constants, was done in our DFT code, another plane-wave PAW code.", "dft": "Plane-wave PAW DFT in VASP 6.6.1, with a cutoff of 500 eV, the Γ point alone, Gaussian smearing of 0.01 eV and a dipole correction. Each gas is one molecule in a box, at the same cutoff. The PAW datasets are VASP's H_GW, I, O_GW_new and Si, whose projectors are applied in real space on slabs. Structures were converged on r²SCAN+rVV10's own forces, to 0.03 eV/Å unless a doubt says otherwise, by our optimiser, in which a learned potential only chooses the next point. Each energy is then a single point from a fresh start, with its total moment held at a whole number. Where a closed shell on a slab had orbitals that polarise easily, or a narrow gap, a start with opposed moments was tried too, and a triplet if that won, if the gap was narrow or, in r²SCAN+rVV10, if one atom had filled and empty levels close together. A molecule with a small gap was tried at other total moments. Other methods began from r²SCAN+rVV10's moments, and on a slab kept an open shell's total. The lowest state is given, and that search can miss a lower one. The values in HSE06-D3(BJ), rev-vdW-DF2 and RPBE are such single points on r²SCAN+rVV10's structures, and not those methods' own minima or saddles. RPBE has no dispersion term, so can put a state that dispersion binds, as it does a large adsorbed molecule, far too high. Short launches in RPBE start each run, seed its spins, and print the charges of r²SCAN+rVV10's orbitals, which they then hold still. Their energies and forces, of which VASP can warn, aren't used.", "search": "Paths were searched with the potential PET-MAD (PET-MAD-S 1.6, learned from r²SCAN without spin), with D3(BJ) added. From 8 choices of reacting atoms it relaxed 224 poses with the bonds half made, tried to climb from 32 of them to saddles, and drove the bonds from 20 other starts, and found 40 paths, repeats included. The choices were of these sorts: at an OH bonded to one Si, with that group's own hydrogen; at an OH bonded to one Si, whose proton is passed on by an OH bonded to one Si. A second learned potential made 175 further searches for saddles and relaxed 200 poses of the adsorbed gas. 9 of the lowest paths were then tried in DFT. The record gives one that runs downhill from the gas if there is one, and otherwise the lowest, preferring those without side reactions. Each saddle has a negative curvature in DFT, and was followed down on both sides. A lower path, or another reaction altogether, may exist. Any barrier between the gas and the path's start wasn't searched for in DFT.", "clusters": "A value “on a cluster” is the slab's in HSE06-D3(BJ), plus the named method's less HSE06-D3(BJ)'s on H6I2OSi2, which is cut from each structure around the reacting atoms, with H on its 3 cut bonds. A gas is its own cluster. Those runs are PySCF's, all-electron and scalar-relativistic (X2C), with density fitting and no counterpoise correction. The functionals are in x2c-TZVPPall with added diffuse functions, and the VV10 and rVV10 terms are evaluated on densities that were converged without them. CCSD(T) is on restricted Hartree–Fock orbitals in x2c-TZVPPall, with a frozen core, and without the empty natural orbitals that MP2 and HSE06 hardly fill. MP2 adds those orbitals and the step to x2c-QZVPPall with diffuse functions, without extrapolating. Whatever the cluster leaves out, such as most of a molecule's binding by dispersion, stays the hybrid's. As a test of the cut, the change from r²SCAN+rVV10 to HSE06-D3(BJ) in the barrier differs by 0.03 eV between cluster and slab, or 2% of that value. In six other cases, ωB97M-V's values on a cluster lay a mean 0.07 eV (6%) from its values on the whole slab in our DFT code, mostly binding more, and 0.19 eV (25%) for one adsorption.", "zero_point_terms": "They are harmonic, from the vibrations of 8 atoms at and around the reacting bonds, with all the others held. Each is for r²SCAN+rVV10's own states, and needn't suit a method whose value is between others. DFT's are from central differences of 0.03 Å, which soften the turning of an X–H, so that a free H₂'s or HF's reads up to about 200i cm⁻¹. "}, "known_errors": ["This sort of step missed our check against measurements. Against 4 measured apparent activation energies, of silanes with silica's OH and of water with Al–CH₃, with zero-point terms added, r²SCAN+rVV10 was off by 0.27 eV on average (31% of their mean size), and too low in 2. On the same structures the error was 0.26 eV (30%) in HSE06-D3(BJ), 0.28 eV (33%) in rev-vdW-DF2, 0.48 eV (56%) in RPBE. Of 5 differences over 0.3 eV between those cases, r²SCAN+rVV10 had the right sign in 3, and was off by 0.45 eV (55%) on average. One reference was measured in supercritical CO₂, and one is our slope through two measured rates. No barrier of a metal precursor, or on a nitride, was checked. As a rough test of energies, one molecule's ligand exchanges in r²SCAN+rVV10 released this share of a whole cycle's measured heat, which includes the film's condensation: 72% for Al₂O₃. These checks, and any counts of repeated searches, are from calculations in our DFT code, another code. On our DFT code's structures for 81 cases, VASP's barriers and energies differed from that code's by a mean 0.016 eV in r²SCAN+rVV10 (1.4% of their mean size), by 0.009 eV or less in HSE06-D3(BJ) and RPBE (under 1%), and by 0.031 eV in rev-vdW-DF2 (3%). In the 38 quickest of 64 cases that were repeated whole, r²SCAN+rVV10's values differed by a median 0.013 eV (1%). But three of those searches ended with another path or site, and had values up to fourfold, or 1.5 eV, apart.", "In 97 random steps of this kind, searched with one potential, a second search with twice the tries found a path more than 0.1 eV lower, or one with no barrier, in 16, where barriers averaged 0.9 eV. Three slower ones hadn't ended, and neither search can find a mechanism that wasn't among its routes.", "In our DFT code, a finer k-mesh moved barriers and reaction energies by under 0.01 eV on average (under 1%), and by 0.17 eV at most.", "Energies are electronic ones, extrapolated to no smearing, with no zero-point, thermal or entropy terms and no spin–orbit coupling. They hold for this slab and coverage, and the slab's size wasn't varied for this case."], "reacting_bonds": {"site_and_mechanism": "at an OH bonded to one Si, with that group's own hydrogen", "bonds_to_form": ["H109–H114", "Si113–O105"], "bonds_to_break": ["O105–H109", "Si113–H114"]}, "outcome": "One saddle was found on the path.", "values": [{"quantity": "barrier", "definition": "The energy of the saddle less that of the adsorbed complex. The path itself starts 0.18 eV above the latter, and no barrier between those two was calculated.", "eV": {"r²SCAN+rVV10": 1.44, "CCSD(T) on a cluster": 1.71, "HSE06-D3(BJ)": 1.54, "rev-vdW-DF2": 1.42, "RPBE": 1.42, "ωB97M-V on a cluster": 1.64}, "agreement": "The slab's 3 methods with dispersion span 0.12 eV, or 8% of r²SCAN+rVV10's value.", "zero_point_term_to_add_eV": {"r²SCAN+rVV10": -0.08}}, {"quantity": "saddle's energy from the gas", "definition": "The energy of the saddle less that of the reactants apart. It's negative where the saddle lies below the gas's level.", "eV": {"r²SCAN+rVV10": 0.91, "CCSD(T) on a cluster": 1.0, "HSE06-D3(BJ)": 0.81, "rev-vdW-DF2": 0.92, "RPBE": 1.69, "ωB97M-V on a cluster": 0.93}, "agreement": "The slab's 3 methods with dispersion agree on the sign, and span 0.11 eV, or 12% of r²SCAN+rVV10's value. RPBE, without dispersion, has the same sign as r²SCAN+rVV10.", "zero_point_term_to_add_eV": {"r²SCAN+rVV10": -0.07}}, {"quantity": "reverse barrier", "definition": "The energy of the saddle less that of the path's end.", "eV": {"r²SCAN+rVV10": 2.21, "CCSD(T) on a cluster": 2.47, "HSE06-D3(BJ)": 2.2, "rev-vdW-DF2": 2.18, "RPBE": 2.33, "ωB97M-V on a cluster": 2.37}, "agreement": "The slab's 3 methods with dispersion span 0.03 eV, or 1% of r²SCAN+rVV10's value.", "zero_point_term_to_add_eV": {"r²SCAN+rVV10": 0.06}}, {"quantity": "largest rise", "definition": "Each method's own largest rise from one state to a later one, between the reactants and the products, among the states that it calculated. In r²SCAN+rVV10 it's from the adsorbed complex to the saddle.", "eV": {"r²SCAN+rVV10": 1.44, "CCSD(T) on a cluster": 1.71, "HSE06-D3(BJ)": 1.54, "rev-vdW-DF2": 1.42, "RPBE": 1.69, "ωB97M-V on a cluster": 1.64}, "agreement": "The slab's 3 methods with dispersion span 0.12 eV, or 8% of r²SCAN+rVV10's value.", "zero_point_term_to_add_eV": {"r²SCAN+rVV10": -0.08}}, {"quantity": "adsorption energy", "definition": "The energy of the adsorbed complex less that of the reactants apart. It's negative where the gas binds, before it reacts. Only places near the reacting sites were searched.", "eV": {"r²SCAN+rVV10": -0.53, "CCSD(T) on a cluster": -0.71, "HSE06-D3(BJ)": -0.72, "rev-vdW-DF2": -0.5, "RPBE": 0.27, "ωB97M-V on a cluster": -0.71}, "agreement": "The slab's 3 methods with dispersion agree on the sign, and span 0.22 eV, or 42% of r²SCAN+rVV10's value. RPBE, without dispersion, has the opposite sign to r²SCAN+rVV10.", "zero_point_term_to_add_eV": {"r²SCAN+rVV10": 0.01}}, {"quantity": "reaction energy", "definition": "The energy of the products apart less that of the reactants apart. It's negative where the step releases energy. The surface after was relaxed from this path's end, and may not be in its lowest form.", "eV": {"r²SCAN+rVV10": -1.25, "CCSD(T) on a cluster": -1.4, "HSE06-D3(BJ)": -1.31, "rev-vdW-DF2": -1.2, "RPBE": -0.65, "ωB97M-V on a cluster": -1.37}, "agreement": "The slab's 3 methods with dispersion agree on the sign, and span 0.11 eV, or 9% of r²SCAN+rVV10's value. RPBE, without dispersion, has the same sign as r²SCAN+rVV10.", "zero_point_term_to_add_eV": {"r²SCAN+rVV10": -0.19}}, {"quantity": "reaction energy before anything leaves", "definition": "The energy of the path's end less that of the reactants apart.", "eV": {"r²SCAN+rVV10": -1.3, "CCSD(T) on a cluster": -1.47, "HSE06-D3(BJ)": -1.39, "rev-vdW-DF2": -1.26, "RPBE": -0.64, "ωB97M-V on a cluster": -1.44}, "agreement": "The slab's 3 methods with dispersion agree on the sign, and span 0.13 eV, or 10% of r²SCAN+rVV10's value. RPBE, without dispersion, has the same sign as r²SCAN+rVV10.", "zero_point_term_to_add_eV": {"r²SCAN+rVV10": -0.13}}, {"quantity": "desorption energy of what leaves", "definition": "The energy of the products apart less that of the path's end. It includes the surface's relaxation afterwards, and no barrier to it was searched for.", "eV": {"r²SCAN+rVV10": 0.05, "CCSD(T) on a cluster": 0.06, "HSE06-D3(BJ)": 0.08, "rev-vdW-DF2": 0.06, "RPBE": -0.01, "ωB97M-V on a cluster": 0.07}, "agreement": "The slab's 3 methods with dispersion agree on the sign, and span 0.03 eV.", "zero_point_term_to_add_eV": {"r²SCAN+rVV10": -0.06}}], "rate_constants": {"about": "log₁₀ of rates in s⁻¹ over one saddle at one site, by harmonic transition-state theory. Each takes its method's energies, and r²SCAN+rVV10's quantum vibrations of the atoms that the zero-point terms cover, with those under 50 cm⁻¹ raised to that. The spread is that of the methods with dispersion. It isn't the whole error, since tunnelling, other paths, anharmonic motion and the other atoms' entropy are left out. None is given where a barrier is too low for the theory, or from a molecule that the method binds by under 3kT. They haven't been checked against measurements, and aren't rates of growth or etching.", "tables": [{"of": "From the gas over the saddle. It's for a free site and an ideal gas at 1 Torr, and holds while adsorbed molecules mostly desorb again. None is given where they would mostly fill the site.", "rates": [{"celsius": 100, "log10_per_second": {"r²SCAN+rVV10": -12.1, "CCSD(T) on a cluster": -13.3, "HSE06-D3(BJ)": -10.8, "rev-vdW-DF2": -12.2, "RPBE": -22.6, "ωB97M-V on a cluster": -12.3}, "spread_in_decades": 2.5}, {"celsius": 200, "log10_per_second": {"r²SCAN+rVV10": -9.6, "CCSD(T) on a cluster": -10.5, "HSE06-D3(BJ)": -8.5, "rev-vdW-DF2": -9.7, "RPBE": -17.8, "ωB97M-V on a cluster": -9.7}, "spread_in_decades": 2.0}, {"celsius": 300, "log10_per_second": {"r²SCAN+rVV10": -7.9, "CCSD(T) on a cluster": -8.7, "HSE06-D3(BJ)": -7.0, "rev-vdW-DF2": -8.0, "RPBE": -14.7, "ωB97M-V on a cluster": -8.0}, "spread_in_decades": 1.7}, {"celsius": 400, "log10_per_second": {"r²SCAN+rVV10": -6.7, "CCSD(T) on a cluster": -7.4, "HSE06-D3(BJ)": -6.0, "rev-vdW-DF2": -6.8, "RPBE": -12.5, "ωB97M-V on a cluster": -6.8}, "spread_in_decades": 1.4}]}, {"of": "From the adsorbed complex over the saddle. The molecule can desorb instead, so this doesn't rank gases by how readily they react.", "rates": [{"celsius": 100, "log10_per_second": {"r²SCAN+rVV10": -6.4, "CCSD(T) on a cluster": -10.1, "HSE06-D3(BJ)": -7.7, "rev-vdW-DF2": -6.2, "RPBE": null, "ωB97M-V on a cluster": -9.1}, "spread_in_decades": 3.9}, {"celsius": 200, "log10_per_second": {"r²SCAN+rVV10": -2.6, "CCSD(T) on a cluster": -5.5, "HSE06-D3(BJ)": -3.6, "rev-vdW-DF2": -2.4, "RPBE": null, "ωB97M-V on a cluster": -4.7}, "spread_in_decades": 3.1}, {"celsius": 300, "log10_per_second": {"r²SCAN+rVV10": -0.1, "CCSD(T) on a cluster": -2.5, "HSE06-D3(BJ)": -1.0, "rev-vdW-DF2": 0.1, "RPBE": null, "ωB97M-V on a cluster": -1.8}, "spread_in_decades": 2.6}, {"celsius": 400, "log10_per_second": {"r²SCAN+rVV10": 1.7, "CCSD(T) on a cluster": -0.4, "HSE06-D3(BJ)": 0.9, "rev-vdW-DF2": 1.8, "RPBE": null, "ωB97M-V on a cluster": 0.2}, "spread_in_decades": 2.2}]}]}, "notes": ["A separate search over sites and conformers found no product of this equation alone that lies more than 0.05 eV below this path's.", "HSE06-D3(BJ)'s exact exchange is on VASP's coarser grid (PRECFOCK = Fast). "], "states": {"about": "All of these are r²SCAN+rVV10's, unless a key names another method. An atom's number is its place in the cell, and a bonded neighbour is any atom within about 1.3 times the sum of the covalent radii, which at a saddle can be a mere contact. Energies count from the surface before the step, with any arriving gas far away. An imaginary wavenumber is from DFT's curvature along a direction that the optimiser's model gave, so its size is roughly a lower limit. Stiff vibrations are the harmonic ones above 1300 cm⁻¹, of the atoms around the reacting bonds alone. A slab's gap and edges are those of the whole thin slab at its k-points, surface states and underside included, so they aren't the material's own. Where a molecule has no bound empty level, its LUMO is a state of its box. The dipole is the whole cell's, and is positive where its positive end is on top. Bader's charges are from VASP's smooth valence density, in basins that critic2 found, and in tests lay up to 0.23 e from those of our DFT code (about 6% of Si's, and 10% of H's). ", "in_order": [{"state": "the surface before the step", "is": "a minimum", "lengths_Å": {"O105–H109": 0.96}, "stiff_vibrations_per_cm": [3773], "bonded_neighbours_Å": {"O105": "H109 0.96, Si81 1.63", "H109": "O105 0.96"}, "bader_charges_e": {"O105": -1.49, "H109": 0.69}, "gap_eV": {"r²SCAN+rVV10": 6.71, "HSE06-D3(BJ)": 7.75}, "band_edges_from_the_vacuum_eV": {"r²SCAN+rVV10": {"highest_filled": -8.31, "lowest_empty": -1.6}, "HSE06-D3(BJ)": {"highest_filled": -9.2, "lowest_empty": -1.44}}, "dipole_e_Å": -0.1}, {"state": "the arriving gas", "is": "a molecule of SiH₂I₂", "lengths_Å": {"Si113–H114": 1.48}, "stiff_vibrations_per_cm": [2241, 2260], "bonded_neighbours_Å": {"Si113": "H114 1.48, H115 1.48, I117 2.43, I116 2.43", "H114": "Si113 1.48"}, "bader_charges_e": {"Si113": 2.34, "H114": -0.61}, "homo_lumo_gap_eV": {"r²SCAN+rVV10": 4.9, "HSE06-D3(BJ)": 5.48}}, {"state": "the adsorbed complex", "is": "a minimum off the path, the lowest that was found with the gas whole, which may lie at another site", "energy_eV": -0.53, "lengths_Å": {"Si113–H114": 1.47, "I116–H102": 2.82, "I117–H112": 2.85}, "stiff_vibrations_per_cm": [2251, 2296, 3798], "bonded_neighbours_Å": {"H102": "O98 0.97", "H112": "O108 0.96", "Si113": "H115 1.47, H114 1.47, I117 2.44, I116 2.45", "H114": "Si113 1.47", "I116": "Si113 2.45", "I117": "Si113 2.44"}, "bader_charges_e": {"H102": 0.65, "H112": 0.66, "Si113": 2.31, "H114": -0.6, "I116": -0.53, "I117": -0.52, "sum over the atoms from the gas": 0.07}, "gap_eV": {"r²SCAN+rVV10": 4.83, "HSE06-D3(BJ)": 5.51}, "dipole_e_Å": 0.11}, {"state": "the path's start", "is": "a minimum", "energy_eV": -0.34, "lengths_Å": {"H109–H114": 2.94, "Si113–O105": 3.01, "O105–H109": 0.97, "Si113–H114": 1.47}}, {"state": "the saddle", "is": "a saddle", "energy_eV": 0.91, "lengths_Å": {"H109–H114": 1.15, "Si113–O105": 1.77, "O105–H109": 1.14, "Si113–H114": 1.64}, "angles_deg": {"O105–H109–H114": 129, "Si113–H114–H109": 81, "H109–O105–Si113": 75, "H114–Si113–O105": 75}, "imaginary_wavenumber_per_cm": 1280, "stiff_vibrations_per_cm": [1746, 2031, 2247], "bonded_neighbours_Å": {"O105": "H109 1.14, Si81 1.68, Si113 1.77", "H109": "O105 1.14, Si113 1.85", "Si113": "H115 1.47, H114 1.64, H109 1.85, O105 1.77, I116 2.48, I117 2.58", "H114": "Si113 1.64"}, "bader_charges_e": {"O105": -1.55, "H109": 0.55, "Si113": 2.45, "H114": -0.57}, "gap_eV": {"r²SCAN+rVV10": 4.14, "HSE06-D3(BJ)": 4.77}, "dipole_e_Å": -0.21}, {"state": "the path's end", "is": "a minimum", "energy_eV": -1.3, "lengths_Å": {"H109–H114": 0.75, "Si113–O105": 1.61, "O105–H109": 4.19, "Si113–H114": 3.75}, "stiff_vibrations_per_cm": [2271, 4338], "bonded_neighbours_Å": {"O105": "Si113 1.61, Si81 1.62", "H109": "H114 0.75", "Si113": "H115 1.47, O105 1.61, I117 2.45, I116 2.45", "H114": "H109 0.75"}, "bader_charges_e": {"O105": -1.63, "H109": 0.03, "Si113": 2.54, "H114": -0.03}, "gap_eV": {"r²SCAN+rVV10": 4.94, "HSE06-D3(BJ)": 5.58}, "dipole_e_Å": 0.1}, {"state": "the surface after the step", "is": "a minimum", "lengths_Å": {"Si113–O105": 1.61}, "stiff_vibrations_per_cm": [2269], "bonded_neighbours_Å": {"O105": "Si113 1.61, Si81 1.62", "Si113": "H115 1.47, O105 1.61, I116 2.44, I117 2.45"}, "bader_charges_e": {"O105": -1.63, "Si113": 2.54}, "gap_eV": {"r²SCAN+rVV10": 4.94, "HSE06-D3(BJ)": 5.57}, "band_edges_from_the_vacuum_eV": {"r²SCAN+rVV10": {"highest_filled": -7.06, "lowest_empty": -2.13}, "HSE06-D3(BJ)": {"highest_filled": -7.52, "lowest_empty": -1.95}}, "dipole_e_Å": 0.1}, {"state": "the leaving gas", "is": "a molecule of H₂", "lengths_Å": {"H109–H114": 0.74}, "stiff_vibrations_per_cm": [4386], "bonded_neighbours_Å": {"H109": "H114 0.74", "H114": "H109 0.74"}, "bader_charges_e": {"H109": 0.0, "H114": 0.0}, "homo_lumo_gap_eV": {"r²SCAN+rVV10": 10.86, "HSE06-D3(BJ)": 11.46}}]}, "structures": {"about": "Positions in Å of the reacting groups and the atoms that hold them, with the vacuum along +z. The slab is periodic in its plane, so two bonded atoms may be printed a cell apart. The minima and saddles are r²SCAN+rVV10's.", "the path's start": "Si81 5.08 12.24 12.77; O105 4.95 11.49 14.20; H109 4.82 10.53 14.17; Si113 4.11 12.48 16.91; H114 3.07 11.69 16.23; H115 5.44 11.85 16.94; I116 3.37 12.78 19.23; I117 4.29 14.66 15.81", "the saddle": "Si81 5.08 12.31 12.72; O105 4.92 11.55 14.21; H109 5.17 10.51 14.61; Si113 4.73 11.69 15.96; H114 5.17 10.14 15.70; H115 5.92 11.95 16.80; I116 2.70 10.84 17.10; I117 4.07 14.19 15.80", "the path's end": "Si81 5.08 12.31 12.75; O105 4.94 11.59 14.20; H109 7.00 8.64 16.34; Si113 4.74 11.80 15.78; H114 6.34 8.52 16.66; H115 6.01 11.62 16.51; I116 3.17 10.12 16.63; I117 3.91 14.05 16.23"}, "run_times": ["search for the step's paths with the learned potential PET-MAD and D3(BJ) (117 atoms): 2,830 s on 16 vCPUs (Intel Xeon).", "first guesses at the step's saddles with the learned potential PET-MAD and D3(BJ) (117 atoms): 536 s on 16 vCPUs (AMD EPYC).", "searches for saddles and their ends with a learned potential, and not DFT, 3 runs (117 atoms): 38 to 470 s each on one shared H100.", "relaxations with a learned potential, and not DFT, 2 runs (115 to 117 atoms): 42 to 49 s each on one shared H100.", "checks of the proposed structures with the learned potential PET-MAD and D3(BJ), 2 runs (117 atoms): 58 to 388 s each on 8 vCPUs (AMD EPYC).", "search for the lowest product with the learned potential PET-MAD and D3(BJ) (117 atoms): 611 s on 16 vCPUs (AMD EPYC).", "single points of a molecule or a capped cluster in HSE06-D3(BJ), ωB97M-V, r²SCAN+rVV10, in a triple-zeta basis, in PySCF, 7 runs (2 to 11 atoms): 5 to 122 s each on 8 vCPUs (AMD EPYC, Intel Xeon).", "CCSD(T) of a molecule or a capped cluster in a triple-zeta basis, with MP2 in a quadruple-zeta one, in PySCF, 3 runs (2 to 6 atoms): 3 to 156 s each on 8 vCPUs (AMD EPYC).", "CCSD(T) of a molecule or a capped cluster in a triple-zeta basis, with MP2 in a quadruple-zeta one, in PySCF, 4 runs (9 to 11 atoms): 271 to 591 s each on 16 vCPUs (AMD EPYC)."]}